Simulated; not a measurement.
{"formula": "YNi4Au3O12", "space_group": "Im-3", "property": "electric field gradients and quadrupole couplings", "method": {"name": "r²SCAN+U (U = 2.4 eV on Ni)", "program": "our DFT code", "known_error": "These runs use our DFT code's usual PAW data, as the ground state did."}, "notes": ["The gradients are for atoms at rest. Vzz is the tensor's principal value of largest size. A coupling is the size of eQVzz/h, for the isotope's tabulated quadrupole moment Q (Stone, IAEA, INDC(NDS)-0833, 2021).", "Spin–orbit coupling is left out, which can move the gradients at and beside Au. In our tests it moved some heavy elements' by next to nothing, and Bi's in Bi₂Se₃ by over half.", "The gradients are those of the magnetic state, whose order, uneven filling of the orbitals or slight distortion can give a site a gradient or an asymmetry that the structure's symmetry forbids. Where it makes a site's atoms differ, the largest is given. An NQR line leaves out the hyperfine field of that order, which would split it.", "The remaining notes are on the crystal's structure and ground state.", "r²SCAN+U can choose the wrong magnetic order, or give one to a crystal that really has none."], "caution": "Some of these results are doubtful; see the notes after them.", "structure": {"cell": {"a": 7.415}, "sites": [["Y", "2a", 0, 0, 0], ["Ni", "8c", 0.25, 0.25, 0.25], ["Au", "6b", 0, 0.5, 0.5], ["O", "24g", 0, 0.174, 0.2938]], "relaxed_in": "r²SCAN+U (U = 2.4 eV on Ni)", "starting_structure": "a calculated one from the Open Quantum Materials Database"}, "values": {"sites": {"Y": {"Vzz_1e21_V_per_m2": 0.0}, "Ni": {"Vzz_1e21_V_per_m2": -0.95, "asymmetry": 0.0, "isotope": "61Ni", "quadrupole_coupling_size_MHz": 3.71, "highest_NQR_line_MHz": 1.86}, "Au": {"Vzz_1e21_V_per_m2": -12.1, "asymmetry": 0.26, "Vzz_axis": "along ⟨100⟩", "isotope": "197Au", "quadrupole_coupling_size_MHz": 159, "highest_NQR_line_MHz": 80.6}, "O": {"Vzz_1e21_V_per_m2": -13.7, "asymmetry": 0.04, "isotope": "17O", "quadrupole_coupling_size_MHz": 8.49, "highest_NQR_line_MHz": 2.55}}}, "ground_state": {"method": "r²SCAN+U", "program": "our DFT code", "energy_above_hull_meV_per_atom": 0, "magnetic_order": "ferromagnetic"}, "notes_on_the_results": {"notes": ["By Löwdin's projections in our DFT code, Au's d orbitals hold 8.97 electrons, and dxy + dx²−y² − (dxz + dyz)/2 − dz² is +0.40, with z along the axis of Vzz. These counts move charge from anions to cations, so they compare only between sites with like neighbours, and to about 0.03 electron. A positive imbalance makes Vzz more positive, but uneven p orbitals, which aren't counted, often outweigh it.", "The gradient at Au is less sure than the known error says. Those of linear gold(I) were 11 to 38% too small, and those of square-planar gold(III) up to 1.9 mm/s off, most of all where the measured one is near zero.", "The gradient at Ni is less sure than the known error says. In our repeats of gradients over 0.3 × 10²¹ V/m² that passed our other checks, our DFT code's and VASP's sizes differed by over a quarter at 17 of 48 sites of Ni, against 4% of the sites of most other elements.", "At Ni and O, a coarser mesh of k-points may change the gradient by up to a quarter, or by 0.04 × 10²¹ V/m² where it is small.", "The remaining notes are on the crystal's structure and ground state.", "The Ni ions lie on a symmetry axis and, by a rough count from the net moment, may have their d level partly filled, and no run started from a Jahn–Teller distortion that alternates from ion to ion. So r²SCAN+U could have missed a gap that needs such a distortion, or an order of the orbitals or charges.", "The electrons with a U may settle in several states, and this is the lowest that a search found in this cell.", "The crystal comes out as a metal with its U, which suits insulators: a U favours moments, and an order of charges or orbitals that would open a gap can be missed."]}, "run_times": {"this_property": ["Our DFT code, r²SCAN+U single point with electric field gradients (20 atoms, 864 k-points, spin-polarised): 4.6 min on 4 vCPUs (Intel Xeon).", "Our DFT code, r²SCAN+U single point with electric field gradients on a coarser k-mesh as a check (20 atoms, 8×8×8 k-mesh, spin-polarised): 56 s on 4 vCPUs (Intel Xeon).", "Our DFT code, r²SCAN+U single point (20 atoms, 8×8×8 k-mesh, spin-polarised): 33 s on 16 vCPUs (AMD EPYC).", "Together these used 31 vCPU-minutes."]}}